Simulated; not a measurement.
{"formula": "Ag2PO4", "space_group": "I4/mmm", "property": "magnetic ground state among collinear orders", "method": {"name": "r²SCAN", "program": "dft", "known_error": "On oxides and halides that come out as metals without a U in our tests, it told rightly whether a magnet has a net moment or is an antiferromagnet in 25 of 44, and gave moments to 32 of 38 that have no magnetic order. Its competing phases and elements may have used any of our builds. Put on one zero, their energies agreed within 0.13 meV per atom in nine of ten, but about one magnetic run in fifty ended in another state."}, "notes": ["The moments are spins alone, and a site's is that within a sphere whose radius is about 0.4 of its atom's shortest bond.", "Without a U, r²SCAN can turn an insulating oxide or halide with moments into a metal.", "r²SCAN can give a metal moments that are too large, or that the real one lacks, and can choose the wrong order."], "caution": "Some of these results are doubtful; see the notes after them.", "structure": {"cell": {"a": 7.297, "c": 8.998}, "sites": [["Ag", "8h", 0.2112, 0.2112, 0], ["P", "4d", 0, 0.5, 0.25], ["O", "16n", 0, 0.323, 0.1566]], "relaxed_in": "r²SCAN", "starting_structure": "a calculated one from the Alexandria database"}, "values": {"magnetic_order": "ferromagnetic", "kind_of_order_is_decided_in_this_method": false, "net_moment_μB_per_formula_unit": 0.68, "magnetisation_T": 0.066, "site_moments_μB": {"Ag": 0.16, "O": 0.08}, "spin_polarisation_at_fermi_level_percent": -15, "list_of_orders": [{"order": "parallel spins", "energy_meV_per_magnetic_atom": -7.9}, {"order": "spins opposed in none of the Ag–Ag pairs at 3.08 Å and half at 4.21 Å", "energy_meV_per_magnetic_atom": -3.4}, {"order": "spins opposed in half of the Ag–Ag pairs at 3.08 Å and half at 4.21 Å", "energy_meV_per_magnetic_atom": -3.3}, {"order": "no moments", "energy_meV_per_magnetic_atom": 0}]}, "ground_state": {"method": "r²SCAN", "program": "dft", "energy_above_hull_meV_per_atom": 114}, "notes_on_the_results": {"notes": ["By their coarse meshes of k-points, the list's energies can be several meV off.", "The polarisation is averaged over about 0.1 eV, and is negative since it favours the minority spin.", "The crystal lies 114 meV per atom above another structure of this formula, one built by analogy with a form of Ag₂SO₄, in space group Fddd.", "The magnetic order is undecided, since the lowest states are too close to rank with confidence. One of them has opposed spins and no net moment, and the values are for another.", "This is the lowest state found from 12 collinear starts. The list's distances and energies, per Ag, are from rougher runs with fewer k-points, on the structure relaxed from parallel spins. With the full k-points, and relaxed only where that promised a gain, the best other state (spins opposed in half of the pairs at 3.08 Å and half at 4.21 Å) lies 2.3 meV per Ag higher."]}}